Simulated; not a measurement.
{"fragment": "cyclo[C(CH2CH3)(O)CHCHCHCH]", "formula": "C7H9O", "face": "Rh(111)", "about": "Part of a network of reactions for the thermal atomic layer deposition of Rh on itself. The slab was cut from the crystal at rev-vdW-DF2's lattice (a = 3.811 Å), and is 6.6 Å thick, with its lowest 50% of atoms held. In rev-vdW-DF2's tests of this slab with Cl, CO and an adatom, a finer k-mesh than the energies' moved an energy of adsorption by up to 0.01 eV (0.6%), a wider cell (where the site was the same) by 0.04 eV (2.1%), and more held layers by 0.06 eV (3.0%), where the percentages are of those energies' mean size. The clean slab has no moment in rev-vdW-DF2, but r²SCAN+rVV10 has a magnetic state that is 3 meV an atom lower, which isn't used.", "method": "Plane-wave PAW DFT. rev-vdW-DF2 made the structures and vibrations, from starts that learned potentials proposed, and r²SCAN+rVV10, optB88-vdW and RPBE are single points on those structures. optB88-vdW is close kin to rev-vdW-DF2, so their agreement shows little, and RPBE has no dispersion, so it binds large fragments too weakly. A star marks what is adsorbed. Each fragment is alone in its cell on a clean face, where a film that grows is crowded and rough. Energies are electronic, with no zero-point energy unless they say so. The slab is Rh64, with its lowest 32 atoms held, in a cell of 1.01 nm² by 25 Å, with a dipole correction. Its k-mesh is 2×2 shifted for structures and 3×3 shifted for energies, which are extrapolated from a Gaussian smearing of 0.2 eV. Each energy had a search for lower electronic states. rev-vdW-DF2's also tested for a magnet, and the other methods have spin only where it found one. Free molecules and solids were relaxed in rev-vdW-DF2 too, in cells and meshes of their own, and each method has one cutoff for them and the slab. Atoms count as bonded within 1.22 times the sum of their covalent radii plus 0.1 Å, and hollows of different stacking aren't told apart. Wavenumbers are with the slab held still, so by the reduced mass the stretch of a bond to one of its atoms is too low, by up to about half where that atom is much the lighter.", "search": "The learned potential PET-MAD relaxed 112 starts, which were made by docking it at random sites. It then tried 96 changes to the lowest. Another learned potential relaxed 144 more starts. DFT relaxed 5 of the proposed structures.", "known_errors": ["Against 9 binding energies of H, O and small molecules on Ru, Rh and Ir, derived from measurements, the mean absolute error was 0.33 eV (29% of the mean size) in rev-vdW-DF2, 0.49 (43%) in r²SCAN+rVV10, 0.33 (29%) in optB88-vdW and 0.29 (25%) in RPBE. In rev-vdW-DF2, all of them were too strong. RPBE's error is mostly that of NH₃ and two alkanes, which it binds too weakly or not at all. In rev-vdW-DF2, 7 differences between them of over 0.2 eV (0.61 on average) were 25% off, and 100% had the right sign. So rev-vdW-DF2 missed our pass mark (0.2 eV and 25%, with differences under 50% off and 85% right in sign). Trends between faces are barely tested. No measured case had a halogen, a precursor or a large ligand, or was on Mo or a compound.", "A random 75 early fragments were searched again, about three times as hard and from another seed. In rev-vdW-DF2 that found a state over 0.1 eV lower (3% of a mean formation energy) in 6 of them, by at most 0.8 eV. The larger ones among them had had about 50 to 65 starts on PET-MAD, where later ones have 112."], "first_starts_that_became_something_else_on_PET-MAD": {"CH3CH2C(O)CHCHCHCH*": 9, "[CH3][CH2][C]12[CH][CH][CH][CH]1[O]2*": 4, "cyclo[C(CH2CH3)(O)CCHCHCH]* + H*": 3, "[CH3][CH2][C]12[CH][CH][C][CH]1[O]2* + H*": 1, "others": 1}, "formation_energy_eV": {"reaction": "7 CH4(g) + H2O(g) → cyclo[C(CH2CH3)(O)CHCHCHCH]* + 10.5 H2(g)", "rev-vdW-DF2": 5.82, "r²SCAN+rVV10": 6.44, "optB88-vdW": 5.81, "RPBE": 8.67, "range": "2.86 eV, 43% of their mean size (0.63 eV without RPBE)", "signs": "agree"}, "in_rev-vdW-DF2": {"bonded": "O to 1 Rh; C to 1 Rh (×4)", "bonds_to_the_slab_Å": {"O9–Rh(s)": [1.97], "C10–Rh(s)": [2.1], "C12–Rh(s)": [2.15], "C14–Rh(s)": [2.26], "C16–Rh(s)": [2.14]}, "own_bonds_Å": {"C1–C5": 1.53, "C5–C8": 1.55, "C8–O9": 1.41, "C8–C10": 1.56, "C10–C12": 1.49, "C12–C14": 1.47, "C8–C16": 1.53, "C14–C16": 1.43}, "bader_charge_e": -0.51, "bader_charges_e": {"C1": 0.03, "C5": 0.05, "C8": 0.54, "O9": -0.92, "C10": -0.1, "C12": -0.1, "C14": -0.1, "C16": -0.09}, "work_function_eV": {"clean": 5.43, "with_it": 4.66}, "d_band_centre_of_the_bonded_atoms_when_clean_eV": -1.77, "largest_move_of_a_slab_atom_Å": 0.15, "wavenumbers_cm-1": "65 77 109 120 138 179 251 269 338 379 415 456 517 566 593 642 712 766 774 782 818 896 910 923 937 948 979 1011 1021 1033 1097 1116 1191 1236 1254 1292 1298 1338 1359 1419 1444 1453 2923 2947 2961 2997 3007 3013 3026 3027 3055", "poses_and_their_eV_above_it_on_the_structures_mesh": [["O to 1 Rh; C to 1 Rh (×4)", 0.0], ["O to 1 Rh; C to 1 Rh (×4)", 0.02], ["O to 2 Rh; C to 1 Rh (×4)", 0.03], ["O to 2 Rh; C to 1 Rh (×4)", 0.06]], "structure_Å": "C1 0.00 0.00 4.54; H2 0.93 0.33 4.06; H3 0.14 0.05 5.63; H4 -0.17 -1.05 4.27; C5 -1.17 0.89 4.11; H6 -2.11 0.56 4.59; H7 -0.98 1.93 4.43; C8 -1.40 0.91 2.58; O9 -0.17 1.31 2.00; C10 -1.98 -0.46 2.09; H11 -1.57 -1.35 2.59; C12 -3.46 -0.33 2.09; H13 -4.09 -1.04 2.63; C14 -3.76 1.11 2.14; H15 -4.75 1.50 2.39; C16 -2.55 1.86 2.24; H17 -2.52 2.89 2.61; Rh(s) -0.20 1.67 0.06; Rh(s) -1.55 -0.68 0.05; Rh(s) -4.22 -0.67 0.10; Rh(s) -2.92 1.75 0.14"}, "run_times": ["a search for a fragment's poses with the learned potential PET-MAD (81 atoms): 604 s on 16 vCPUs (AMD EPYC).", "relaxations with a learned potential, and not DFT (81 atoms): 19 s on one shared H100.", "rev-vdW-DF2 relaxation of a slab, 6 runs (64 to 81 atoms): 27 to 295 s each on 16 vCPUs (AMD EPYC, Intel Xeon).", "rev-vdW-DF2 single point on a slab, with a search for lower electronic states, 3 runs (64 to 81 atoms): 18 to 430 s each on 16 vCPUs (AMD EPYC).", "r²SCAN+rVV10 single point on a slab, with a search for lower electronic states, 2 runs (64 to 81 atoms): 101 to 182 s each on 16 vCPUs (AMD EPYC).", "optB88-vdW single point on a slab, with a search for lower electronic states, 2 runs (64 to 81 atoms): 40 to 167 s each on 16 vCPUs (AMD EPYC, Intel Xeon).", "RPBE single point on a slab, with a search for lower electronic states, 2 runs (64 to 81 atoms): 29 to 120 s each on 16 vCPUs (AMD EPYC, Intel Xeon).", "rev-vdW-DF2 force constants of an adsorbate by finite differences in the DFT code, 3 runs (81 atoms): 569 to 1,740 s each on 16 vCPUs (AMD EPYC, Intel Xeon)."]}